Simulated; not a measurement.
{"series": "Crystals in Fm-3m with 1 Li, 2 Ni and 1 X in the primitive cell: Hall coefficients", "what_changes": "the element X, and at times its site or the structure's type", "about": "These values are gathered from the members' own records, and the series may have further members that aren't given here. A pair of members is compared in the methods that have both. The methods disagree on it if two put it in opposite orders, each by more than any stated margin, and it's otherwise too close to tell if one is within that margin. Signs are counted likewise. A percentage is null where the mean size is within the margin. Agreement between methods doesn't show that they're right.", "quantities": [{"quantity": "the mean weak-field Hall coefficient at 295 K, for equal mean free paths, in 1e-10 m³/C", "methods_and_checks": ["Plane-wave PAW DFT, on perfect crystals at zero pressure, some of which may really be disordered, or stable only at another pressure or temperature. The main method is r²SCAN. Every method takes the main one's 0 K lattice. The transport is semiclassical, and the scattering isn't calculated: all states are assumed to have equal paths. The mean is a third of the Hall tensor's trace, and is negative for electrons. Our Hall coefficients missed their lab check, which was fixed beforehand for equal paths. In 15 nonmagnetic compounds at room temperature, two of them silicides and none an aluminide, the main method's differed from the measured ones by a median 59%, with one sign wrong, and 5 of 14 elements' signs were wrong too. For equal times the compounds' differed by 57%, with no sign wrong. With the phonons' own scattering they differed by 39%, with no sign wrong, in the 14 that gave a value. Most of the measurements are of films or were read off figures, and three doubtful ones were left out. Other studies of three of our worst misses, which we looked for only afterwards, differ from those used by up to tenfold and lie nearer to ours, so these figures may overstate our errors up to twofold."], "members": [{"member": "LiNi2Si (Fm-3m)", "note": "In HSE06 the program warned of a possible lower state, with a gap or unpaired spins, though true metals can get that warning too. None was searched for. In r²SCAN its bands' parts of the mean Hall coefficient for equal paths nearly cancel, so unequal scattering could change even its sign.", "r²SCAN": 0.114, "PBEsol": 0.109, "LAK": 0.116, "HSE06": 0.117}, {"member": "LiNi2Ge (Fm-3m)"}, {"member": "LiNi2Sn (Fm-3m)", "note": "In HSE06 the program warned of a possible lower state, with a gap or unpaired spins, though true metals can get that warning too. None was searched for. Its lattice has imaginary harmonic phonons at 295 K in r²SCAN, PBEsol and RPBE, of up to 1.9i meV. Whether the real crystal keeps this structure wasn't calculated. In r²SCAN its bands' parts of the mean Hall coefficient for equal paths nearly cancel, so unequal scattering could change even its sign.", "r²SCAN": 0.1, "PBEsol": 0.093, "LAK": 0.117, "HSE06": 0.095, "r²SCAN with spin–orbit coupling": 0.092}]}, {"quantity": "the mean weak-field Hall coefficient at 295 K, for equal relaxation times, in 1e-10 m³/C", "methods_and_checks": ["Plane-wave PAW DFT, on perfect crystals at zero pressure, some of which may really be disordered, or stable only at another pressure or temperature. The main method is r²SCAN. Every method takes the main one's 0 K lattice. The transport is semiclassical, and the scattering isn't calculated: all states are assumed to have equal times. The mean is a third of the Hall tensor's trace, and is negative for electrons. Our Hall coefficients missed their lab check, which was fixed beforehand for equal paths. In 15 nonmagnetic compounds at room temperature, two of them silicides and none an aluminide, the main method's differed from the measured ones by a median 59%, with one sign wrong, and 5 of 14 elements' signs were wrong too. For equal times the compounds' differed by 57%, with no sign wrong. With the phonons' own scattering they differed by 39%, with no sign wrong, in the 14 that gave a value. Most of the measurements are of films or were read off figures, and three doubtful ones were left out. Other studies of three of our worst misses, which we looked for only afterwards, differ from those used by up to tenfold and lie nearer to ours, so these figures may overstate our errors up to twofold."], "members": [{"member": "LiNi2Si (Fm-3m)", "note": "In HSE06 the program warned of a possible lower state, with a gap or unpaired spins, though true metals can get that warning too. None was searched for. In r²SCAN its bands' parts of the mean Hall coefficient for equal paths nearly cancel, so unequal scattering could change even its sign.", "r²SCAN": 0.429, "PBEsol": 0.4, "LAK": 0.502, "HSE06": 0.395}, {"member": "LiNi2Ge (Fm-3m)"}, {"member": "LiNi2Sn (Fm-3m)", "note": "In HSE06 the program warned of a possible lower state, with a gap or unpaired spins, though true metals can get that warning too. None was searched for. Its lattice has imaginary harmonic phonons at 295 K in r²SCAN, PBEsol and RPBE, of up to 1.9i meV. Whether the real crystal keeps this structure wasn't calculated. In r²SCAN its bands' parts of the mean Hall coefficient for equal paths nearly cancel, so unequal scattering could change even its sign.", "r²SCAN": 0.385, "PBEsol": 0.332, "LAK": 0.494, "HSE06": 0.307, "r²SCAN with spin–orbit coupling": 0.299}]}, {"quantity": "the mean weak-field Hall coefficient at 295 K, for the phonons' own scattering, in 1e-10 m³/C", "methods_and_checks": ["Plane-wave PAW DFT, on perfect crystals at zero pressure, some of which may really be disordered, or stable only at another pressure or temperature. The main method is r²SCAN. The linearised Boltzmann equation was solved at 295 K, at each functional's own 0 K lattice and without spin–orbit coupling, with harmonic phonons and their couplings from density-functional perturbation theory. It leaves out thermal expansion, anharmonicity, defects and all other scattering. The mean is a third of the Hall tensor's trace, and is negative for electrons. Our Hall coefficients missed their lab check, which was fixed beforehand for equal paths. In 15 nonmagnetic compounds at room temperature, two of them silicides and none an aluminide, the main method's differed from the measured ones by a median 59%, with one sign wrong, and 5 of 14 elements' signs were wrong too. For equal times the compounds' differed by 57%, with no sign wrong. With the phonons' own scattering they differed by 39%, with no sign wrong, in the 14 that gave a value. Most of the measurements are of films or were read off figures, and three doubtful ones were left out. Other studies of three of our worst misses, which we looked for only afterwards, differ from those used by up to tenfold and lie nearer to ours, so these figures may overstate our errors up to twofold."], "members": [{"member": "LiNi2Si (Fm-3m)", "note": "In HSE06 the program warned of a possible lower state, with a gap or unpaired spins, though true metals can get that warning too. None was searched for.", "r²SCAN": 0.772, "PBEsol": 0.708, "RPBE": 0.71}, {"member": "LiNi2Ge (Fm-3m)"}, {"member": "LiNi2Sn (Fm-3m)", "note": "In HSE06 the program warned of a possible lower state, with a gap or unpaired spins, though true metals can get that warning too. None was searched for. Its lattice has imaginary harmonic phonons at 295 K in r²SCAN, PBEsol and RPBE, of up to 1.9i meV. Whether the real crystal keeps this structure wasn't calculated. There's no value in r²SCAN, PBEsol and RPBE."}]}, {"quantity": "the transverse magnetoresistance at 295 K, in 10 T and for a path of 10 nm, in %", "methods_and_checks": ["Plane-wave PAW DFT, on perfect crystals at zero pressure, some of which may really be disordered, or stable only at another pressure or temperature. The main method is r²SCAN. Every method takes the main one's 0 K lattice. The transport is semiclassical, and the scattering isn't calculated: all states are assumed to have equal paths. It's a mean over three axes at right angles, and has no lab check."], "members": [{"member": "LiNi2Si (Fm-3m)", "note": "In HSE06 the program warned of a possible lower state, with a gap or unpaired spins, though true metals can get that warning too. None was searched for.", "r²SCAN": 0.81, "PBEsol": 0.84, "LAK": 0.74, "HSE06": 0.74}, {"member": "LiNi2Ge (Fm-3m)"}, {"member": "LiNi2Sn (Fm-3m)", "note": "In HSE06 the program warned of a possible lower state, with a gap or unpaired spins, though true metals can get that warning too. None was searched for. Its lattice has imaginary harmonic phonons at 295 K in r²SCAN, PBEsol and RPBE, of up to 1.9i meV. Whether the real crystal keeps this structure wasn't calculated.", "r²SCAN": 0.95, "PBEsol": 1.0, "LAK": 0.86, "HSE06": 0.84, "r²SCAN with spin–orbit coupling": 0.8}]}]}